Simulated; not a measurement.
{"property": "binding of a point defect to a dislocation", "host": "AlSb", "host_structure": "zinc-blende", "dislocation": "90° Shockley partial", "burgers_vector": "1/6⟨112⟩, 2.52 Å long", "line": "⟨110⟩", "glide_plane": "{111}", "core": "Sb core", "form": "glide set, with the double-period reconstruction", "defect": "C in place of Sb", "series": ["Substitutes for Sb, and its vacancy, at the 90° Shockley partial (Sb core; double period) in AlSb, by defect", "C in place of Sb at the dislocations of AlSb, by dislocation"], "definition": "The defect's energy in the perfect crystal less that at its best place found at the core, each over the same cell without it, so that a positive value means attraction. The defect is defined by the atoms added and removed, and may take any shape. The main value has the Fermi level 40% of the way up each method's own gap, which is about as near to the middle as the clean cores stay neutral in both r²SCAN and HSE06, and on each side the charge that HSE06 makes stable there, among those found. The cores' own bands keep their filling.", "cell": "A periodic cell of 576 atoms, 17.5 Å long along the line, has two straight dislocations of opposite sign, joined by a ribbon of intrinsic stacking fault. Each lies 21 Å from the nearest other, and the cell was strained to cancel its mean stress, except along the line. The two cores are chemically unlike, and can carry opposite charges, which shifts each one's electrostatic potential. One dislocation takes the defect.", "method": "Plane-wave PAW DFT in our DFT code, at 0 K, with no vibrations or spin–orbit coupling. Every run has a cutoff of 330 eV (the middle of its fade, and below the program's default for many elements), with our DFT code's larger frozen core for Sb, and Gaussian smearing of 0.01 eV. r²SCAN relaxed the structures, at its own lattice. The values in HSE06 and a dielectric-dependent r²SCAN hybrid (9.7% exact exchange, which is 1/ε∞ in r²SCAN) are single points on those. Each supercell's energy follows our DFT code's search for lower electronic states, magnetic ones included. The reference is a perfect supercell of 576 atoms with the same length along the line. Forces are under 0.02 eV/Å, at the k-point (¼, ¼, ¼). Charged cells have Kumagai and Oba's correction, with r²SCAN's static permittivity (a mean of 11.6), and the two cells are aligned by the potential at the atoms farthest from the cores. A charge counts only where our own test finds its carriers bound to the defect, and not spread through the cell or along a core. A carrier that only a hybrid's own relaxation would trap is missed.", "search": "At the core the learned potential PET-MAD made 64 relaxations, from unlike sites and from random leaps. At each charge of the main search another learned potential relaxed 44 starts. DFT relaxed 21 structures: the lowest of those and some sites picked for their strain or bonding, and at other charges its own lowest and some with a bond opened. The perfect crystal was searched likewise, with 4 in DFT.", "known_errors": "This kind of calculation missed its small check against measurements. In Si, r²SCAN binds neutral O 44% and neutral B 90% more strongly than measured, and neutral Au 53% more weakly, though measurements average over sites. A weaker check of sites, mostly against images of nitride alloys, passed with 9 of 10: in eight cases in GaN, AlN and diamond (four from one experiment) r²SCAN puts the solute on the observed side of the core, as its size alone would, and in GaN it picks the dislocation that gathers more Al, but not the one that gathers more Mg. Binding energies in other hosts, and the charge levels, are unchecked. In 15 repeats, a cell with 1.8 times the atoms changed r²SCAN's binding by 0.025 eV (3%) on average, and by up to 0.08 eV (20%) for a charged dopant in GaAs. In 5, a longer line changed it by 0.016 eV (1%) on average. In 29 random cases, two searches from different seeds, one twice as wide and neither with exchanges of atoms, gave main values within 0.05 eV in 25. For a vacancy and an interstitial in SiC they differed by 0.6 and 0.7 eV (19 and 66%). In 6 cases the energy at some charge differed by over 0.1 eV, so the other charges and the levels are less sure. On 67 bindings in 14 semiconductors, r²SCAN in VASP differed by 0.024 eV (2%) on average, and at most by 0.18 eV (43%), for Cu in InP. That leaves out five in which VASP ended in another spin state, and those in which it gave no value. In 58 tests of r²SCAN, PBEsol and RPBE on small cells, these settings gave forces within 0.5% of those at 600 eV with the default cores.", "doubts": ["A charged defect's binding here includes the electrostatic potential of a charged line, which depends on the distance to the other core, and in a real crystal on its screening."], "charge": {"at_the_core": -1, "in_the_perfect_crystal": -1}, "binding_energy_eV": {"r²SCAN": 1.12, "HSE06": 1.15, "dielectric-dependent r²SCAN hybrid": 1.16}, "agreement": "All find attraction. They span 0.04 eV, or 3% of their mean size.", "by_charge": {"+1": {"r²SCAN at the core": "leaves holes in a band", "r²SCAN in the perfect crystal": "leaves holes in a band"}, "0": {"r²SCAN at the core": "leaves holes in a band", "r²SCAN in the perfect crystal": "leaves holes in a band"}, "−1": {"r²SCAN at the core": "4 Al at 1.99–2.02 Å, 0.0 μB", "r²SCAN in the perfect crystal": "4 Al at 2.04–2.05 Å, 0.0 μB", "binding_eV": {"r²SCAN": 1.12, "HSE06": 1.15}}, "−2": {"r²SCAN at the core": "4 Al at 1.99–2.02 Å, 1.0 μB, but not stable while the clean core is neutral, so the core itself may hold these carriers", "r²SCAN in the perfect crystal": "not calculated"}, "−3": {"r²SCAN at the core": "4 Al at 1.99–2.02 Å, 0.0 μB, but not stable while the clean core is neutral, so the core itself may hold these carriers", "r²SCAN in the perfect crystal": "not calculated"}}, "charge_levels": {"about": "Transitions between the charges that count, in eV above the perfect crystal's valence edge, so with no shallow, hydrogen-like ones. HSE06 has only the charges that r²SCAN makes stable, or nearly so, in or near its gap, at the core or in the crystal. The core's are given only within the window in which the clean core stays neutral, as judged by the clean array's bands and by opening a bond to trap two carriers. Here it's narrowed by a deeper trap, which separate runs found by relaxing a guest's charged form without the guest.", "r²SCAN": {"crystal's_gap": 1.52, "in_the_perfect_crystal": "none found", "window": [0.31, 0.63], "at_the_core": "none found", "binding_eV_with_the_Fermi_level_at_the_window's_ends": [1.12, 1.12]}, "HSE06": {"crystal's_gap": 1.79, "in_the_perfect_crystal": "none found", "window": [0.31, 0.85], "at_the_core": "none found", "binding_eV_with_the_Fermi_level_at_the_window's_ends": [1.15, 1.15]}}, "by_place": {"about": "r²SCAN's binding at each unlike place that it relaxed, with the charge −1 there and in the perfect crystal.", "columns": ["x from the core's middle (Å)", "y", "the clean site's volume (% over the crystal's)", "nearest atoms", "binding (eV)"], "rows": [[-2.2, -4.3, -5.6, "4 Al at 1.99–2.02 Å", 1.12], [1.4, -4.2, -5.0, "4 Al at 2.00–2.02 Å", 0.98], [-9.9, 10.2, 0.1, "4 Al at 2.04 Å", 0.01, "between the dislocations"], [-3.1, -0.8, 7.9, "3 Al + 1 Sb at 2.02–2.35 Å", -0.21], [0.9, -0.8, 4.7, "3 Al + 1 Sb at 2.00–2.41 Å", -0.29]]}, "structures_in_r²SCAN": {"about": "Of the main states. Atoms are given in Å from the guest, with z along the line, and at the core y normal to {111}. The crystal's nearest neighbours are 2.68 Å apart. A Löwdin charge depends on its basis, and suits only a comparison of the two places.", "clean_core": {"period_ang": 8.74, "in_8.74_ang_of_line": {"rings_of_3_4_5_or_7_atoms": {"5": 4, "7": 8}, "atoms_without_their_four_usual_neighbours": {"Sb bonded to 3 Al and 1 Sb": 4}}, "shortest_and_longest_bonds_ang": {"Al–Sb": [2.61, 2.79], "Sb–Sb": [2.9, 2.9]}, "least_and_greatest_bond_angle_deg": [95, 133]}, "at_the_core": {"ang_from_the_core's_middle": 4.8, "side": "the extra half-plane's (compressed)", "clean_site's_Voronoi_volume_percent_over_the_crystal's": -5.6, "clean_site's_neighbours": {"Al": 4}, "electron's_potential_energy_at_the_clean_site_over_the_far_atoms'_eV": -0.1, "nearest_atoms": "4 Al at 1.99–2.02 Å", "ang_off_its_site": 0.07, "host_atoms_that_moved_over_0.3_bonds": 0, "Lowdin_charge_e": -1.05, "moment_added_to_the_cell_muB": 0.0, "charge_correction_eV": 0.05, "atoms": ["C 0.00 0.00 0.00", "Al 1.87 0.67 0.17", "Al -0.93 0.69 1.64", "Al -0.02 -2.01 -0.02", "Al -0.84 0.75 -1.67", "Sb 1.85 3.40 0.72", "Sb -0.79 3.40 1.86", "Sb 3.55 0.01 -1.90", "Sb -3.46 0.16 -2.14", "Sb 1.15 -3.33 2.08", "Sb -3.52 0.10 2.09", "Sb -2.40 -3.33 -0.03", "Sb 1.15 -3.35 -2.10", "Sb 3.55 0.03 2.20", "Sb 0.04 0.16 4.20", "Sb 0.04 0.14 -4.21", "Sb -0.73 3.52 -2.20"]}, "in_the_perfect_crystal": {"nearest_atoms": "4 Al at 2.04–2.05 Å", "ang_off_its_site": 0.0, "host_atoms_that_moved_over_0.3_bonds": 0, "Lowdin_charge_e": -1.01, "moment_added_to_the_cell_muB": 0.0, "charge_correction_eV": 0.05, "atoms": ["C 0.00 0.00 0.00", "Al 0.00 -2.04 0.00", "Al 1.92 0.68 0.00", "Al -0.96 0.68 1.67", "Al -0.96 0.68 -1.67", "Sb 1.20 -3.43 2.08", "Sb 3.63 0.01 2.08", "Sb 1.20 -3.43 -2.08", "Sb -1.21 3.40 2.11", "Sb -2.40 -3.43 0.00", "Sb -3.61 0.01 2.11", "Sb -3.61 0.01 -2.11", "Sb 3.63 0.01 -2.08", "Sb 2.43 3.41 0.00", "Sb -1.21 3.40 -2.11", "Sb -0.02 0.02 4.21", "Sb -0.02 0.02 -4.21"]}}, "run_times": ["r²SCAN relaxation of the host alone in the dipole's cell, with a search for lower electronic states, in our DFT code (576 atoms): 659 s on 32 vCPUs (AMD EPYC).", "a search of a defect's sites and shapes, with the learned potential PET-MAD, 2 runs (576 atoms): 257 to 291 s each on 16 vCPUs (AMD EPYC).", "r²SCAN relaxation of the defect in the dipole's cell, with a search for lower electronic states, in our DFT code, 21 runs (576 atoms): 35 to 139 s each on one H100.", "relaxations with a learned potential, and not DFT, 8 runs (576 atoms): 6 to 12 s each on one shared H100.", "r²SCAN relaxation of the host after the guest has left, in the dipole's cell, with a search for lower electronic states, in our DFT code, 4 runs (576 atoms): 38 to 53 s each on one H100.", "HSE06 single point of the defect in the dipole's cell, with a search for lower electronic states, in our DFT code, 3 runs (576 atoms): 65 to 72 s each on one H100.", "HSE06 single point of the host alone in the dipole's cell, with a search for lower electronic states, in our DFT code (576 atoms): 63 s on one H100.", "r²SCAN relaxation of carriers that the clean core traps, in the dipole's cell, with a search for lower electronic states, in our DFT code, 2 runs (576 atoms): 58 to 95 s each on one H100.", "HSE06 single point of carriers that the clean core traps, in the dipole's cell, with a search for lower electronic states, in our DFT code (576 atoms): 68 s on one H100.", "dielectric-dependent r²SCAN hybrid single point of the defect in the dipole's cell, with a search for lower electronic states, in our DFT code (576 atoms): 91 s on one H100.", "dielectric-dependent r²SCAN hybrid single point of the host alone in the dipole's cell, with a search for lower electronic states, in our DFT code (576 atoms): 90 s on one H100.", "r²SCAN relaxation of the host alone in the perfect supercell, with a search for lower electronic states, in our DFT code (576 atoms): 31 s on one H100.", "r²SCAN relaxation of the defect in the perfect supercell, with a search for lower electronic states, in our DFT code, 4 runs (576 atoms): 34 to 42 s each on one H100.", "HSE06 single point of the defect in the perfect supercell, with a search for lower electronic states, in our DFT code (576 atoms): 71 s on one H100.", "HSE06 single point of the host alone in the perfect supercell, with a search for lower electronic states, in our DFT code (576 atoms): 67 s on one H100.", "dielectric-dependent r²SCAN hybrid single point of the defect in the perfect supercell, with a search for lower electronic states, in our DFT code (576 atoms): 94 s on one H100.", "dielectric-dependent r²SCAN hybrid single point of the host alone in the perfect supercell, with a search for lower electronic states, in our DFT code (576 atoms): 93 s on one H100."]}